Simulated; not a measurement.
{"formula": "ScMgZn", "space_group": "P6_3/mmc", "property": "orbital make-up of the electronic states", "method": {"name": "r²SCAN, with Löwdin's projections of the states", "program": "our DFT code", "known_error": "In our tests on 61 crystals, our DFT code and VASP agreed within 0.05 eV on a centre and 1 point on a share nine times in ten, but another choice of orbitals often changes a share by 10 to 60% of itself, and typically moves a centre by 0.1 eV, or by 0.3 for an early metal's d and 0.7 for a metal's p."}, "notes": ["Our DFT code projects the states on free atoms' orbitals, made orthogonal by Löwdin's method, and our own script averages over energy, so counts and shares are approximate.", "A shell's centre is the mean energy of the middle 80% of its filled states, over all its element's atoms, and its marks are the means around their 10% and 90% points. Its count includes its share of the bonds, so a formally empty shell has one too.", "In our tests against measurement (in arXiv:1505.05245 and arXiv:2007.11150), r²SCAN put the d states of Zn and Cd 1.6 to 3.2 eV too high.", "Energies are from the Fermi level, and states are counted down to −17 eV. A shell may have gaps between its marks, so its centre is a mean and needn't be a level. Weight in a distant band can pull a mark far out, and the centre too.", "Densities of states are of both spins, and are converged to about 5%, except beside narrow peaks and in dips. Those at the Fermi level are averaged over about 0.1 eV, so beside a steep edge they take in its tail.", "The rest of the states lies in shells that aren't named, such as most elements' outer s, or in no orbital, as between the atoms. Most metals' empty p shells aren't projected on, so their neighbours' counts and shares take in part of that weight.", "The d shell of Sc is wide enough to take in part of the neighbours' states, so its weight in the filled states and at the Fermi level can be too high."], "caution": "The crystal's structure or ground state is in some doubt; see the notes after the results.", "values": {"filled_shells": {"Sc 3d": {"electrons_per_atom": 2.3, "centre_eV": -1.32, "lower_mark_eV": -3.9, "upper_mark_eV": -0.2}, "Zn 3d": {"electrons_per_atom": 9.9, "centre_eV": -7.25, "lower_mark_eV": -7.3, "upper_mark_eV": -7.2}}, "states_at_the_fermi_level_per_eV_per_atom": 0.57, "mean_states_per_eV_per_atom_in_ranges_from_the_fermi_level": {"−1.5 to 0 eV": 0.62, "−0.3 to 0 eV": 0.55, "0 to 0.3 eV": 0.64, "0 to 1.5 eV": 0.53}, "shares_at_the_fermi_level_percent": {"Sc 3d": 70, "Zn 3d": 1, "the rest": 29}, "states_at_the_fermi_level_per_eV_per_atom_of_its_element": {"Sc 3d": 1.19, "Zn 3d": 0.012}}, "structure": {"cell": {"a": 4.779, "c": 5.835}, "sites": [["Sc", "2c", "1/3", "2/3", 0.25], ["Mg", "2a", 0, 0, 0], ["Zn", "2d", "1/3", "2/3", 0.75]], "relaxed_in": "r²SCAN", "starting_structure": "a calculated one from the Alexandria database"}, "ground_state": {"method": "r²SCAN", "program": "our DFT code", "energy_above_hull_meV_per_atom": 7, "magnetic_order": "none"}, "notes_on_the_results": {"notes": ["Within 1.5 eV of the Fermi level the density of states, per eV and atom and averaged over about 0.1 eV, is highest (1.19) at the upper end of that range. Within 1.5 eV of the Fermi level it is lowest (0.23) at +0.70 eV.", "The remaining notes are on the crystal's structure and ground state.", "Learned potentials relaxed some other structures of this formula and put them higher, and DFT didn't calculate them, so one may still be lower."]}, "run_times": {"this_property": ["Our DFT code, r²SCAN single point with density of states (6 atoms, 486 k-points, 2,816-point k-mesh for the density of states): 27 s on 4 vCPUs (AMD EPYC)."]}}